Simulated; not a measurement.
{"material": "amorphous La₀.₉Y₀.₁O₁.₀₉N₀.₂₇ on 4H-SiC", "family": "amorphous insulators on GaN and silicon carbide", "design": {"channel": "4H-SiC", "host": "La", "guest": "Y", "share": 0.1, "nitrogen": 0.2}, "what": "one periodic stack of amorphous La₀.₉Y₀.₁O₁.₀₉N₀.₂₇ and 4H-SiC(0001), with two interfaces", "formula": "La35Y4C120H24N13O51Si120", "method": "Quenched from the melt with the learned potential PET-MAD, and partly relaxed in r²SCAN with the channel's inner planes held. The barriers use this stack's line-up, HSE06 edges for the channel, and dielectric-dependent PBE0 edges for the vibrating glass. The channel is two mirrored halves, whose backs are capped with hydrogen and face each other across a gap.", "check_against_measurements": {"summary": "Barriers for holes were compared with 18 photoemission values from three groups, mostly of simple oxides on GaN. A change of insulator within one group's values was 0.63 eV off, against 1.03 eV for predicting no change, but among the metal oxides alone it was hardly better than predicting no change. Barriers for electrons failed the same check (1.6 eV off, no better than no change), and oxynitrides, the interface's own dipole and the other properties are unchecked.", "properties": {"barrier for holes": {"bar": "missed, with an error in a change of 0.63 eV, where 0.5 was allowed and predicting no change gives 1.03", "least_change_taken_as_resolved": "0.65 eV"}}, "failed": {"barrier for electrons": "an error in a change of 1.63 eV, against a bar of 0.50 and 1.60 for predicting no change"}}, "known_limit": "Against 12 measured cases on GaN and SiC, ten of this method's conduction edges were within about 0.8 eV, as often high as low. MgO's was about 3 eV too low, and that of an oxide of Al and Ti 1.5 eV too high. So a change in the barrier for electrons between insulators was no better than predicting none.", "caveats": ["By our own rule, a cell is partly crystallised if its cations' strongest Bragg peak is over half a perfect crystal's. Glassy ones have 0.15 to 0.4 of it, and some lie between.", "The hybrid's gaps of these glasses can miss those of real films by about 2 eV either way. Silica's is 9.9 eV against a measured 8.9 (Afanas'ev and Stesmans, 2000), and MgO's barriers on GaN are 2.3 eV for holes and 0.1 for electrons, against a measured 1.2 and 2.8 (Supardan and colleagues, 2019)."], "quench_ps": 13.8, "partly_crystallised": false, "strongest_bragg_peak_of_the_cations": 0.499, "barriers_ev": {"electrons": 0.01, "holes": 0.19}, "r2scan_gap_at_one_k_point_ev": 0.824, "largest_force_left_ev_angstrom": 0.166, "structure_from_learned_potential": {"lattice_angstrom": [[9.228, 5.328, 0.0], [-9.228, 5.328, 0.0], [0.0, 0.0, 48.858]], "sites_fractional": [["Si", 0.0008, 0.4956, 0.5602], ["Si", 0.159, 0.8219, 0.5606], ["Si", 0.007, 0.9983, 0.5606], ["Si", 0.1657, 0.3285, 0.5625], ["Si", 0.3361, 0.6645, 0.5621], ["Si", 0.3365, 0.1675, 0.5639], ["Si", 0.5001, 0.5022, 0.5612], ["Si", 0.6764, 0.8396, 0.5604], ["Si", 0.4929, 0.9937, 0.5621], ["Si", 0.6659, 0.3347, 0.5628], ["Si", 0.8328, 0.6681, 0.5564], ["Si", 0.833, 0.1664, 0.5621], ["C", 0.1683, 0.6621, 0.5479], ["C", 0.328, 0.9953, 0.5491], ["C", 0.1709, 0.1664, 0.5486], ["C", 0.3319, 0.4972, 0.5485], ["C", 0.5028, 0.8326, 0.5487], ["C", 0.5016, 0.3347, 0.549], ["C", 0.6656, 0.6678, 0.5471], ["C", 0.8407, 0.0045, 0.5479], ["C", 0.6636, 0.1652, 0.5497], ["C", 0.8333, 0.498, 0.548], ["C", 0.0006, 0.832, 0.5463], ["C", 0.9995, 0.3297, 0.5482], ["Si", 0.1675, 0.666, 0.5094], ["Si", 0.3322, 0.9994, 0.5101], ["Si", 0.1679, 0.167, 0.51], ["Si", 0.3326, 0.4992, 0.5098], ["Si", 0.5002, 0.8332, 0.5098], ["Si", 0.4998, 0.333, 0.5101], ["Si", 0.6662, 0.6668, 0.5088], ["Si", 0.8349, 0.0015, 0.5095], ["Si", 0.6658, 0.1665, 0.5103], ["Si", 0.8329, 0.4994, 0.5092], ["Si", 0.0004, 0.8335, 0.5084], ["Si", 0.0, 0.3323, 0.5096], ["C", 0.1667, 0.5, 0.4966], ["C", 0.3333, 0.8333, 0.4966], ["C", 0.1667, 1.0, 0.4966], ["C", 0.3333, 0.3333, 0.4966], ["C", 0.5, 0.6667, 0.4966], ["C", 0.5, 0.1667, 0.4966], ["C", 0.6667, 0.5, 0.4966], ["C", 0.8333, 0.8333, 0.4966], ["C", 0.6667, 1.0, 0.4966], ["C", 0.8333, 0.3333, 0.4966], ["C", 0.0, 0.6667, 0.4966], ["C", 0.0, 0.1667, 0.4966], ["Si", 0.1667, 0.5, 0.4578], ["Si", 0.3333, 0.8333, 0.4578], ["Si", 0.1667, 1.0, 0.4578], ["Si", 0.3333, 0.3333, 0.4578], ["Si", 0.5, 0.6667, 0.4578], ["Si", 0.5, 0.1667, 0.4578], ["Si", 0.6667, 0.5, 0.4578], ["Si", 0.8333, 0.8333, 0.4578], ["Si", 0.6667, 1.0, 0.4578], ["Si", 0.8333, 0.3333, 0.4578], ["Si", 0.0, 0.6667, 0.4578], ["Si", 0.0, 0.1667, 0.4578], ["C", 0.1667, 0.6667, 0.4449], ["C", 0.3333, 0.0, 0.4449], ["C", 0.1667, 0.1667, 0.4449], ["C", 0.3333, 0.5, 0.4449], ["C", 0.5, 0.8333, 0.4449], ["C", 0.5, 0.3333, 0.4449], ["C", 0.6667, 0.6667, 0.4449], ["C", 0.8333, 0.0, 0.4449], ["C", 0.6667, 0.1667, 0.4449], ["C", 0.8333, 0.5, 0.4449], ["C", 0.0, 0.8333, 0.4449], ["C", 0.0, 0.3333, 0.4449], ["Si", 0.1667, 0.6667, 0.4063], ["Si", 0.3333, 0.0, 0.4063], ["Si", 0.1667, 0.1667, 0.4063], ["Si", 0.3333, 0.5, 0.4063], ["Si", 0.5, 0.8333, 0.4063], ["Si", 0.5, 0.3333, 0.4063], ["Si", 0.6667, 0.6667, 0.4063], ["Si", 0.8333, 0.0, 0.4063], ["Si", 0.6667, 0.1667, 0.4063], ["Si", 0.8333, 0.5, 0.4063], ["Si", 0.0, 0.8333, 0.4063], ["Si", 0.0, 0.3333, 0.4063], ["C", 1.0, 0.5, 0.3935], ["C", 0.1667, 0.8333, 0.3935], ["C", 0.0, 0.0, 0.3935], ["C", 0.1667, 0.3333, 0.3935], ["C", 0.3333, 0.6667, 0.3935], ["C", 0.3333, 0.1667, 0.3935], ["C", 0.5, 0.5, 0.3935], ["C", 0.6667, 0.8333, 0.3935], ["C", 0.5, 1.0, 0.3935], ["C", 0.6667, 0.3333, 0.3935], ["C", 0.8333, 0.6667, 0.3935], ["C", 0.8333, 0.1667, 0.3935], ["Si", 1.0, 0.5, 0.3548], ["Si", 0.1667, 0.8333, 0.3548], ["Si", 0.0, 0.0, 0.3548], ["Si", 0.1667, 0.3333, 0.3548], ["Si", 0.3333, 0.6667, 0.3548], ["Si", 0.3333, 0.1667, 0.3548], ["Si", 0.5, 0.5, 0.3548], ["Si", 0.6667, 0.8333, 0.3548], ["Si", 0.5, 1.0, 0.3548], ["Si", 0.6667, 0.3333, 0.3548], ["Si", 0.8333, 0.6667, 0.3548], ["Si", 0.8333, 0.1667, 0.3548], ["C", 0.1667, 0.6667, 0.3418], ["C", 0.3333, 0.0, 0.3418], ["C", 0.1667, 0.1667, 0.3418], ["C", 0.3333, 0.5, 0.3418], ["C", 0.5, 0.8333, 0.3418], ["C", 0.5, 0.3333, 0.3418], ["C", 0.6667, 0.6667, 0.3418], ["C", 0.8333, 0.0, 0.3418], ["C", 0.6667, 0.1667, 0.3418], ["C", 0.8333, 0.5, 0.3418], ["C", 0.0, 0.8333, 0.3418], ["C", 0.0, 0.3333, 0.3418], ["H", 0.1667, 0.6667, 0.3199], ["H", 0.3333, 0.0, 0.3199], ["H", 0.1667, 0.1667, 0.3199], ["H", 0.3333, 0.5, 0.3199], ["H", 0.5, 0.8333, 0.3199], ["H", 0.5, 0.3333, 0.3199], ["H", 0.6667, 0.6667, 0.3199], ["H", 0.8333, 0.0, 0.3199], ["H", 0.6667, 0.1667, 0.3199], ["H", 0.8333, 0.5, 0.3199], ["H", 0.0, 0.8333, 0.3199], ["H", 0.0, 0.3333, 0.3199], ["Si", 0.0008, 0.5025, 0.9969], ["Si", 0.1737, 0.8402, 0.9978], ["Si", 0.0055, 0.9985, 0.9996], ["Si", 0.1669, 0.3327, 0.0097], ["Si", 0.3323, 0.6699, 0.0011], ["Si", 0.3383, 0.1678, 0.0034], ["Si", 0.4948, 0.4967, 0.9992], ["Si", 0.6671, 0.8325, 0.9992], ["Si", 0.5059, 0.0069, 0.9978], ["Si", 0.6684, 0.338, 0.9994], ["Si", 0.8362, 0.6683, 0.9973], ["Si", 0.8424, 0.1645, 0.9967], ["C", 0.1659, 0.6686, 0.0125], ["C", 0.3395, 0.0022, 0.0134], ["C", 0.1694, 0.1661, 0.014], ["C", 0.3343, 0.5022, 0.0141], ["C", 0.502, 0.837, 0.0123], ["C", 0.5022, 0.3366, 0.0136], ["C", 0.6655, 0.664, 0.0114], ["C", 0.8362, 0.9979, 0.0123], ["C", 0.6738, 0.1705, 0.0112], ["C", 0.8356, 0.5027, 0.0119], ["C", 0.0024, 0.8324, 0.0123], ["C", 0.0006, 0.3346, 0.0129], ["Si", 0.1657, 0.6674, 0.0509], ["Si", 0.3347, 0.0001, 0.0516], ["Si", 0.1669, 0.1654, 0.0529], ["Si", 0.3344, 0.5015, 0.0528], ["Si", 0.5005, 0.835, 0.051], ["Si", 0.5009, 0.3339, 0.0519], ["Si", 0.6672, 0.6662, 0.0507], ["Si", 0.8332, 0.9992, 0.0509], ["Si", 0.6681, 0.167, 0.0504], ["Si", 0.8344, 0.5013, 0.0506], ["Si", 0.9997, 0.832, 0.0508], ["Si", 0.9985, 0.3337, 0.0519], ["C", 0.1667, 0.5, 0.0643], ["C", 0.3333, 0.8333, 0.0643], ["C", 0.1667, 1.0, 0.0643], ["C", 0.3333, 0.3333, 0.0643], ["C", 0.5, 0.6667, 0.0643], ["C", 0.5, 0.1667, 0.0643], ["C", 0.6667, 0.5, 0.0643], ["C", 0.8333, 0.8333, 0.0643], ["C", 0.6667, 1.0, 0.0643], ["C", 0.8333, 0.3333, 0.0643], ["C", 0.0, 0.6667, 0.0643], ["C", 0.0, 0.1667, 0.0643], ["Si", 0.1667, 0.5, 0.1031], ["Si", 0.3333, 0.8333, 0.1031], ["Si", 0.1667, 1.0, 0.1031], ["Si", 0.3333, 0.3333, 0.1031], ["Si", 0.5, 0.6667, 0.1031], ["Si", 0.5, 0.1667, 0.1031], ["Si", 0.6667, 0.5, 0.1031], ["Si", 0.8333, 0.8333, 0.1031], ["Si", 0.6667, 1.0, 0.1031], ["Si", 0.8333, 0.3333, 0.1031], ["Si", 0.0, 0.6667, 0.1031], ["Si", 0.0, 0.1667, 0.1031], ["C", 0.1667, 0.6667, 0.116], ["C", 0.3333, 0.0, 0.116], ["C", 0.1667, 0.1667, 0.116], ["C", 0.3333, 0.5, 0.116], ["C", 0.5, 0.8333, 0.116], ["C", 0.5, 0.3333, 0.116], ["C", 0.6667, 0.6667, 0.116], ["C", 0.8333, 0.0, 0.116], ["C", 0.6667, 0.1667, 0.116], ["C", 0.8333, 0.5, 0.116], ["C", 0.0, 0.8333, 0.116], ["C", 0.0, 0.3333, 0.116], ["Si", 0.1667, 0.6667, 0.1546], ["Si", 0.3333, 0.0, 0.1546], ["Si", 0.1667, 0.1667, 0.1546], ["Si", 0.3333, 0.5, 0.1546], ["Si", 0.5, 0.8333, 0.1546], ["Si", 0.5, 0.3333, 0.1546], ["Si", 0.6667, 0.6667, 0.1546], ["Si", 0.8333, 0.0, 0.1546], ["Si", 0.6667, 0.1667, 0.1546], ["Si", 0.8333, 0.5, 0.1546], ["Si", 0.0, 0.8333, 0.1546], ["Si", 0.0, 0.3333, 0.1546], ["C", 1.0, 0.5, 0.1674], ["C", 0.1667, 0.8333, 0.1674], ["C", 0.0, 0.0, 0.1674], ["C", 0.1667, 0.3333, 0.1674], ["C", 0.3333, 0.6667, 0.1674], ["C", 0.3333, 0.1667, 0.1674], ["C", 0.5, 0.5, 0.1674], ["C", 0.6667, 0.8333, 0.1674], ["C", 0.5, 1.0, 0.1674], ["C", 0.6667, 0.3333, 0.1674], ["C", 0.8333, 0.6667, 0.1674], ["C", 0.8333, 0.1667, 0.1674], ["Si", 1.0, 0.5, 0.2061], ["Si", 0.1667, 0.8333, 0.2061], ["Si", 0.0, 0.0, 0.2061], ["Si", 0.1667, 0.3333, 0.2061], ["Si", 0.3333, 0.6667, 0.2061], ["Si", 0.3333, 0.1667, 0.2061], ["Si", 0.5, 0.5, 0.2061], ["Si", 0.6667, 0.8333, 0.2061], ["Si", 0.5, 1.0, 0.2061], ["Si", 0.6667, 0.3333, 0.2061], ["Si", 0.8333, 0.6667, 0.2061], ["Si", 0.8333, 0.1667, 0.2061], ["C", 0.1667, 0.6667, 0.219], ["C", 0.3333, 0.0, 0.219], ["C", 0.1667, 0.1667, 0.219], ["C", 0.3333, 0.5, 0.219], ["C", 0.5, 0.8333, 0.219], ["C", 0.5, 0.3333, 0.219], ["C", 0.6667, 0.6667, 0.219], ["C", 0.8333, 0.0, 0.219], ["C", 0.6667, 0.1667, 0.219], ["C", 0.8333, 0.5, 0.219], ["C", 0.0, 0.8333, 0.219], ["C", 0.0, 0.3333, 0.219], ["H", 0.1667, 0.6667, 0.2409], ["H", 0.3333, 0.0, 0.2409], ["H", 0.1667, 0.1667, 0.2409], ["H", 0.3333, 0.5, 0.2409], ["H", 0.5, 0.8333, 0.2409], ["H", 0.5, 0.3333, 0.2409], ["H", 0.6667, 0.6667, 0.2409], ["H", 0.8333, 0.0, 0.2409], ["H", 0.6667, 0.1667, 0.2409], ["H", 0.8333, 0.5, 0.2409], ["H", 0.0, 0.8333, 0.2409], ["H", 0.0, 0.3333, 0.2409], ["La", 0.2976, 0.4799, 0.6904], ["O", 0.6526, 0.1296, 0.7003], ["La", 0.1138, 0.9595, 0.8738], ["N", 0.5404, 0.2806, 0.9097], ["O", 0.9548, 0.0453, 0.8889], ["O", 0.9143, 0.6249, 0.7016], ["La", 0.9919, 0.0696, 0.8152], ["O", 0.2692, 0.5876, 0.912], ["O", 0.5111, 0.5246, 0.5943], ["O", 0.3693, 0.6337, 0.6544], ["La", 0.1491, 0.486, 0.6258], ["La", 0.4956, 0.2491, 0.8629], ["O", 0.2227, 0.2794, 0.7304], ["N", 0.0008, 0.4897, 0.9625], ["La", 0.1528, 0.3103, 0.8854], ["La", 0.8667, 0.5908, 0.6154], ["O", 0.6767, 0.3528, 0.5967], ["O", 0.2538, 0.9051, 0.9049], ["N", 0.1422, 0.6103, 0.8426], ["La", 0.4846, 0.8116, 0.9352], ["N", 0.363, 0.555, 0.7726], ["La", 0.0895, 0.111, 0.6906], ["O", 0.8353, 0.6691, 0.9636], ["La", 0.2703, 0.0774, 0.7531], ["O", 0.3384, 0.2639, 0.6702], ["O", 0.6613, 0.1692, 0.8469], ["La", 0.1095, 0.3781, 0.7564], ["O", 0.0116, 0.5824, 0.6499], ["Y", 0.4643, 0.1719, 0.6905], ["N", 0.6816, 0.9304, 0.6484], ["La", 0.9283, 0.586, 0.7469], ["O", 0.7626, 0.041, 0.7837], ["O", 0.7702, 0.9625, 0.8408], ["O", 0.6623, 0.8291, 0.9658], ["N", 0.0453, 0.3021, 0.6692], ["O", 0.6443, 0.3052, 0.6573], ["N", 0.2275, 0.2049, 0.8528], ["La", 0.7801, 0.7232, 0.682], ["O", 0.672, 0.0181, 0.9132], ["O", 0.9904, 0.4889, 0.5934], ["La", 0.898, 0.4964, 0.864], ["O", 0.6502, 0.3471, 0.9666], ["O", 0.1234, 0.7879, 0.5934], ["O", 0.8847, 0.3552, 0.7364], ["O", 0.3377, 0.9367, 0.8425], ["O", 0.0953, 0.3074, 0.7998], ["La", 0.5123, 0.4772, 0.7454], ["N", 0.9269, 0.3315, 0.8923], ["O", 0.0204, 0.9819, 0.5935], ["N", 0.5049, 0.2473, 0.7373], ["O", 0.4747, 0.9802, 0.5954], ["La", 0.2912, 0.5113, 0.8185], ["Y", 0.3476, 0.7418, 0.7534], ["La", 0.5777, 0.9688, 0.8184], ["La", 0.3194, 0.7559, 0.8731], ["O", 0.3766, 0.9438, 0.777], ["O", 0.749, 0.6391, 0.7579], ["O", 0.5718, 0.8879, 0.7372], ["La", 0.7146, 0.7266, 0.8631], ["Y", 0.5444, 0.7184, 0.6224], ["La", 0.909, 0.0424, 0.6255], ["La", 0.8692, 0.9769, 0.9357], ["Y", 0.7847, 0.1079, 0.8757], ["La", 0.0511, 0.6945, 0.9347], ["La", 0.654, 0.1392, 0.7478], ["La", 0.6245, 0.5155, 0.9319], ["O", 0.6646, 0.4919, 0.8545], ["O", 0.7045, 0.8532, 0.5931], ["O", 0.8649, 0.9323, 0.7101], ["O", 0.2331, 0.9959, 0.7095], ["La", 0.3344, 0.1038, 0.9388], ["O", 0.511, 0.0175, 0.9643], ["N", 0.3478, 0.1737, 0.5987], ["O", 0.4609, 0.4761, 0.9665], ["O", 0.9888, 0.8493, 0.8349], ["O", 0.6329, 0.7156, 0.9072], ["O", 0.4784, 0.7234, 0.8428], ["O", 0.341, 0.6618, 0.5955], ["La", 0.2252, 0.9703, 0.6234], ["O", 0.6826, 0.6187, 0.6401], ["N", 0.195, 0.8645, 0.964], ["O", 0.2091, 0.2379, 0.9243], ["La", 0.7888, 0.8775, 0.7542], ["O", 0.1563, 0.3224, 0.5957], ["La", 0.1568, 0.8007, 0.8113], ["La", 0.1732, 0.4204, 0.9483], ["La", 0.5484, 0.8816, 0.6877], ["O", 0.3303, 0.6529, 0.9683], ["O", 0.5522, 0.6121, 0.7048], ["La", 0.1609, 0.7681, 0.6842], ["O", 0.9185, 0.6891, 0.8915], ["O", 0.827, 0.1637, 0.5958], ["O", 0.0353, 0.0122, 0.9673], ["O", 0.0347, 0.9739, 0.7753], ["O", 0.022, 0.9233, 0.656], ["O", 0.1204, 0.6324, 0.7751], ["N", 0.2242, 0.639, 0.7142], ["La", 0.6315, 0.1202, 0.627], ["La", 0.7546, 0.2559, 0.9353], ["N", 0.8727, 0.1677, 0.9628], ["La", 0.8722, 0.3635, 0.685], ["La", 0.4822, 0.3626, 0.6293], ["O", 0.3952, 0.9702, 0.6625]]}, "structure_after_r2scan": {"lattice_angstrom": [[9.228, 5.328, 0.0], [-9.228, 5.328, 0.0], [0.0, 0.0, 48.858]], "sites_fractional": [["Si", 0.0002, 0.4967, 0.5601], ["Si", 0.1595, 0.8234, 0.5615], ["Si", 0.0027, 0.9994, 0.5612], ["Si", 0.1646, 0.3275, 0.5618], ["Si", 0.3293, 0.6609, 0.5618], ["Si", 0.3358, 0.1658, 0.5641], ["Si", 0.4958, 0.4991, 0.5606], ["Si", 0.6732, 0.8366, 0.5602], ["Si", 0.491, 0.9902, 0.5616], ["Si", 0.6625, 0.3344, 0.5631], ["Si", 0.8308, 0.6664, 0.551], ["Si", 0.8303, 0.1658, 0.5628], ["C", 0.1654, 0.6632, 0.5477], ["C", 0.3272, 0.9945, 0.549], ["C", 0.1687, 0.1642, 0.5487], ["C", 0.3294, 0.4962, 0.5479], ["C", 0.5, 0.8287, 0.5486], ["C", 0.4993, 0.3334, 0.5488], ["C", 0.6637, 0.6656, 0.5468], ["C", 0.8368, 0.0033, 0.5482], ["C", 0.6619, 0.1649, 0.55], ["C", 0.8314, 0.4979, 0.548], ["C", 0.999, 0.8323, 0.5469], ["C", 0.9973, 0.3294, 0.5484], ["Si", 0.1676, 0.6662, 0.5095], ["Si", 0.3322, 0.9991, 0.5103], ["Si", 0.1676, 0.1667, 0.5102], ["Si", 0.3319, 0.4986, 0.5097], ["Si", 0.4998, 0.8326, 0.5099], ["Si", 0.4988, 0.3321, 0.5101], ["Si", 0.6651, 0.6664, 0.508], ["Si", 0.8344, 0.002, 0.5097], ["Si", 0.6651, 0.1661, 0.5105], ["Si", 0.8326, 0.4985, 0.5085], ["Si", 0.0011, 0.8345, 0.5082], ["Si", 1.0, 0.3322, 0.5099], ["C", 0.1667, 0.5, 0.4966], ["C", 0.3333, 0.8333, 0.4966], ["C", 0.1667, 1.0, 0.4966], ["C", 0.3333, 0.3333, 0.4966], ["C", 0.5, 0.6667, 0.4966], ["C", 0.5, 0.1667, 0.4966], ["C", 0.6667, 0.5, 0.4966], ["C", 0.8333, 0.8333, 0.4966], ["C", 0.6667, 1.0, 0.4966], ["C", 0.8333, 0.3333, 0.4966], ["C", 0.0, 0.6667, 0.4966], ["C", 0.0, 0.1667, 0.4966], ["Si", 0.1667, 0.5, 0.4578], ["Si", 0.3333, 0.8333, 0.4578], ["Si", 0.1667, 1.0, 0.4578], ["Si", 0.3333, 0.3333, 0.4578], ["Si", 0.5, 0.6667, 0.4578], ["Si", 0.5, 0.1667, 0.4578], ["Si", 0.6667, 0.5, 0.4578], ["Si", 0.8333, 0.8333, 0.4578], ["Si", 0.6667, 1.0, 0.4578], ["Si", 0.8333, 0.3333, 0.4578], ["Si", 0.0, 0.6667, 0.4578], ["Si", 0.0, 0.1667, 0.4578], ["C", 0.1667, 0.6667, 0.4449], ["C", 0.3333, 0.0, 0.4449], ["C", 0.1667, 0.1667, 0.4449], ["C", 0.3333, 0.5, 0.4449], ["C", 0.5, 0.8333, 0.4449], ["C", 0.5, 0.3333, 0.4449], ["C", 0.6667, 0.6667, 0.4449], ["C", 0.8333, 0.0, 0.4449], ["C", 0.6667, 0.1667, 0.4449], ["C", 0.8333, 0.5, 0.4449], ["C", 0.0, 0.8333, 0.4449], ["C", 0.0, 0.3333, 0.4449], ["Si", 0.1667, 0.6667, 0.4063], ["Si", 0.3333, 0.0, 0.4063], ["Si", 0.1667, 0.1667, 0.4063], ["Si", 0.3333, 0.5, 0.4063], ["Si", 0.5, 0.8333, 0.4063], ["Si", 0.5, 0.3333, 0.4063], ["Si", 0.6667, 0.6667, 0.4063], ["Si", 0.8333, 0.0, 0.4063], ["Si", 0.6667, 0.1667, 0.4063], ["Si", 0.8333, 0.5, 0.4063], ["Si", 0.0, 0.8333, 0.4063], ["Si", 0.0, 0.3333, 0.4063], ["C", 1.0, 0.5, 0.3935], ["C", 0.1667, 0.8333, 0.3935], ["C", 0.0, 0.0, 0.3935], ["C", 0.1667, 0.3333, 0.3935], ["C", 0.3333, 0.6667, 0.3935], ["C", 0.3333, 0.1667, 0.3935], ["C", 0.5, 0.5, 0.3935], ["C", 0.6667, 0.8333, 0.3935], ["C", 0.5, 1.0, 0.3935], ["C", 0.6667, 0.3333, 0.3935], ["C", 0.8333, 0.6667, 0.3935], ["C", 0.8333, 0.1667, 0.3935], ["Si", 1.0, 0.5, 0.3548], ["Si", 0.1667, 0.8333, 0.3548], ["Si", 0.0, 0.0, 0.3548], ["Si", 0.1667, 0.3333, 0.3548], ["Si", 0.3333, 0.6667, 0.3548], ["Si", 0.3333, 0.1667, 0.3548], ["Si", 0.5, 0.5, 0.3548], ["Si", 0.6667, 0.8333, 0.3548], ["Si", 0.5, 1.0, 0.3548], ["Si", 0.6667, 0.3333, 0.3548], ["Si", 0.8333, 0.6667, 0.3548], ["Si", 0.8333, 0.1667, 0.3548], ["C", 0.1667, 0.6667, 0.3418], ["C", 0.3333, 0.0, 0.3418], ["C", 0.1667, 0.1667, 0.3418], ["C", 0.3333, 0.5, 0.3418], ["C", 0.5, 0.8333, 0.3418], ["C", 0.5, 0.3333, 0.3418], ["C", 0.6667, 0.6667, 0.3418], ["C", 0.8333, 0.0, 0.3418], ["C", 0.6667, 0.1667, 0.3418], ["C", 0.8333, 0.5, 0.3418], ["C", 0.0, 0.8333, 0.3418], ["C", 0.0, 0.3333, 0.3418], ["H", 0.1667, 0.6667, 0.3199], ["H", 0.3333, 0.0, 0.3199], ["H", 0.1667, 0.1667, 0.3199], ["H", 0.3333, 0.5, 0.3199], ["H", 0.5, 0.8333, 0.3199], ["H", 0.5, 0.3333, 0.3199], ["H", 0.6667, 0.6667, 0.3199], ["H", 0.8333, 0.0, 0.3199], ["H", 0.6667, 0.1667, 0.3199], ["H", 0.8333, 0.5, 0.3199], ["H", 0.0, 0.8333, 0.3199], ["H", 0.0, 0.3333, 0.3199], ["Si", 0.9978, 0.5048, 0.9976], ["Si", 0.1696, 0.8356, 0.9972], ["Si", 0.0036, 0.9965, 0.9994], ["Si", 0.1672, 0.335, 0.01], ["Si", 0.3305, 0.6679, 0.0011], ["Si", 0.3378, 0.1687, 0.0088], ["Si", 0.4925, 0.4957, 0.999], ["Si", 0.6665, 0.8324, 0.9982], ["Si", 0.506, 0.0067, 0.9974], ["Si", 0.6683, 0.3381, 0.9996], ["Si", 0.8332, 0.6674, 0.9975], ["Si", 0.8417, 0.166, 0.9965], ["C", 0.1655, 0.6685, 0.0127], ["C", 0.3371, 0.0015, 0.0126], ["C", 0.1678, 0.1665, 0.014], ["C", 0.3342, 0.5021, 0.0145], ["C", 0.5012, 0.8367, 0.0117], ["C", 0.5016, 0.3366, 0.0139], ["C", 0.6633, 0.6639, 0.0112], ["C", 0.8357, 0.9985, 0.0117], ["C", 0.6728, 0.1704, 0.0111], ["C", 0.8332, 0.5028, 0.0125], ["C", 0.0009, 0.8317, 0.0122], ["C", 0.0005, 0.3354, 0.0125], ["Si", 0.1652, 0.6672, 0.0508], ["Si", 0.3343, 0.9993, 0.0519], ["Si", 0.1658, 0.1654, 0.0535], ["Si", 0.3343, 0.5017, 0.0529], ["Si", 0.5008, 0.835, 0.0506], ["Si", 0.5017, 0.3347, 0.0526], ["Si", 0.6665, 0.6663, 0.0503], ["Si", 0.8325, 0.9984, 0.0505], ["Si", 0.6684, 0.1667, 0.0502], ["Si", 0.8342, 0.5013, 0.0507], ["Si", 0.9987, 0.8312, 0.0506], ["Si", 0.999, 0.3343, 0.0519], ["C", 0.1667, 0.5, 0.0643], ["C", 0.3333, 0.8333, 0.0643], ["C", 0.1667, 1.0, 0.0643], ["C", 0.3333, 0.3333, 0.0643], ["C", 0.5, 0.6667, 0.0643], ["C", 0.5, 0.1667, 0.0643], ["C", 0.6667, 0.5, 0.0643], ["C", 0.8333, 0.8333, 0.0643], ["C", 0.6667, 1.0, 0.0643], ["C", 0.8333, 0.3333, 0.0643], ["C", 0.0, 0.6667, 0.0643], ["C", 0.0, 0.1667, 0.0643], ["Si", 0.1667, 0.5, 0.1031], ["Si", 0.3333, 0.8333, 0.1031], ["Si", 0.1667, 1.0, 0.1031], ["Si", 0.3333, 0.3333, 0.1031], ["Si", 0.5, 0.6667, 0.1031], ["Si", 0.5, 0.1667, 0.1031], ["Si", 0.6667, 0.5, 0.1031], ["Si", 0.8333, 0.8333, 0.1031], ["Si", 0.6667, 1.0, 0.1031], ["Si", 0.8333, 0.3333, 0.1031], ["Si", 0.0, 0.6667, 0.1031], ["Si", 0.0, 0.1667, 0.1031], ["C", 0.1667, 0.6667, 0.116], ["C", 0.3333, 0.0, 0.116], ["C", 0.1667, 0.1667, 0.116], ["C", 0.3333, 0.5, 0.116], ["C", 0.5, 0.8333, 0.116], ["C", 0.5, 0.3333, 0.116], ["C", 0.6667, 0.6667, 0.116], ["C", 0.8333, 0.0, 0.116], ["C", 0.6667, 0.1667, 0.116], ["C", 0.8333, 0.5, 0.116], ["C", 0.0, 0.8333, 0.116], ["C", 0.0, 0.3333, 0.116], ["Si", 0.1667, 0.6667, 0.1546], ["Si", 0.3333, 0.0, 0.1546], ["Si", 0.1667, 0.1667, 0.1546], ["Si", 0.3333, 0.5, 0.1546], ["Si", 0.5, 0.8333, 0.1546], ["Si", 0.5, 0.3333, 0.1546], ["Si", 0.6667, 0.6667, 0.1546], ["Si", 0.8333, 0.0, 0.1546], ["Si", 0.6667, 0.1667, 0.1546], ["Si", 0.8333, 0.5, 0.1546], ["Si", 0.0, 0.8333, 0.1546], ["Si", 0.0, 0.3333, 0.1546], ["C", 1.0, 0.5, 0.1674], ["C", 0.1667, 0.8333, 0.1674], ["C", 0.0, 0.0, 0.1674], ["C", 0.1667, 0.3333, 0.1674], ["C", 0.3333, 0.6667, 0.1674], ["C", 0.3333, 0.1667, 0.1674], ["C", 0.5, 0.5, 0.1674], ["C", 0.6667, 0.8333, 0.1674], ["C", 0.5, 1.0, 0.1674], ["C", 0.6667, 0.3333, 0.1674], ["C", 0.8333, 0.6667, 0.1674], ["C", 0.8333, 0.1667, 0.1674], ["Si", 1.0, 0.5, 0.2061], ["Si", 0.1667, 0.8333, 0.2061], ["Si", 0.0, 0.0, 0.2061], ["Si", 0.1667, 0.3333, 0.2061], ["Si", 0.3333, 0.6667, 0.2061], ["Si", 0.3333, 0.1667, 0.2061], ["Si", 0.5, 0.5, 0.2061], ["Si", 0.6667, 0.8333, 0.2061], ["Si", 0.5, 1.0, 0.2061], ["Si", 0.6667, 0.3333, 0.2061], ["Si", 0.8333, 0.6667, 0.2061], ["Si", 0.8333, 0.1667, 0.2061], ["C", 0.1667, 0.6667, 0.219], ["C", 0.3333, 0.0, 0.219], ["C", 0.1667, 0.1667, 0.219], ["C", 0.3333, 0.5, 0.219], ["C", 0.5, 0.8333, 0.219], ["C", 0.5, 0.3333, 0.219], ["C", 0.6667, 0.6667, 0.219], ["C", 0.8333, 0.0, 0.219], ["C", 0.6667, 0.1667, 0.219], ["C", 0.8333, 0.5, 0.219], ["C", 0.0, 0.8333, 0.219], ["C", 0.0, 0.3333, 0.219], ["H", 0.1667, 0.6667, 0.2409], ["H", 0.3333, 0.0, 0.2409], ["H", 0.1667, 0.1667, 0.2409], ["H", 0.3333, 0.5, 0.2409], ["H", 0.5, 0.8333, 0.2409], ["H", 0.5, 0.3333, 0.2409], ["H", 0.6667, 0.6667, 0.2409], ["H", 0.8333, 0.0, 0.2409], ["H", 0.6667, 0.1667, 0.2409], ["H", 0.8333, 0.5, 0.2409], ["H", 0.0, 0.8333, 0.2409], ["H", 0.0, 0.3333, 0.2409], ["La", 0.2665, 0.4631, 0.6904], ["O", 0.6128, 0.1112, 0.7024], ["La", 0.0968, 0.9707, 0.8698], ["N", 0.5165, 0.2775, 0.9104], ["O", 0.9278, 0.0438, 0.8844], ["O", 0.8831, 0.5914, 0.7051], ["La", 0.9339, 0.0538, 0.8147], ["O", 0.2229, 0.5942, 0.9137], ["O", 0.5079, 0.5256, 0.5932], ["O", 0.3535, 0.5369, 0.6473], ["La", 0.1193, 0.4525, 0.6256], ["La", 0.4671, 0.2476, 0.8629], ["O", 0.2005, 0.2691, 0.7271], ["N", 0.9927, 0.4942, 0.9634], ["La", 0.1191, 0.3062, 0.8846], ["La", 0.8676, 0.6019, 0.6158], ["O", 0.6766, 0.359, 0.5966], ["O", 0.2147, 0.9152, 0.9046], ["N", 0.1027, 0.5991, 0.8429], ["La", 0.4718, 0.7995, 0.9353], ["N", 0.2941, 0.5172, 0.7725], ["La", 0.0537, 0.0891, 0.6899], ["O", 0.8325, 0.6694, 0.964], ["La", 0.2389, 0.0573, 0.7545], ["O", 0.2849, 0.2009, 0.664], ["O", 0.6207, 0.1534, 0.8469], ["La", 0.0577, 0.3103, 0.7585], ["O", 0.9791, 0.5627, 0.6505], ["Y", 0.4274, 0.1519, 0.6903], ["N", 0.6398, 0.9214, 0.6462], ["La", 0.8586, 0.5381, 0.75], ["O", 0.7264, 0.0255, 0.7852], ["O", 0.7208, 0.9374, 0.8413], ["O", 0.6654, 0.832, 0.9647], ["N", 0.0097, 0.2834, 0.6695], ["O", 0.6085, 0.293, 0.6597], ["N", 0.2155, 0.2206, 0.8522], ["La", 0.746, 0.6875, 0.6831], ["O", 0.6536, 0.0062, 0.9135], ["O", 0.9857, 0.4934, 0.5931], ["La", 0.859, 0.4807, 0.8653], ["O", 0.6456, 0.3481, 0.9673], ["O", 0.121, 0.7964, 0.5941], ["O", 0.8551, 0.3219, 0.7381], ["O", 0.2919, 0.9267, 0.8431], ["O", 0.0364, 0.2964, 0.8045], ["La", 0.4657, 0.4563, 0.7468], ["N", 0.8889, 0.3152, 0.8926], ["O", 0.0098, 0.983, 0.5942], ["N", 0.4714, 0.2335, 0.7408], ["O", 0.4728, 0.967, 0.5945], ["La", 0.2521, 0.4838, 0.8201], ["Y", 0.3064, 0.7197, 0.7521], ["La", 0.5322, 0.9504, 0.8184], ["La", 0.2816, 0.7453, 0.8728], ["O", 0.3605, 0.9317, 0.7778], ["O", 0.7059, 0.6294, 0.759], ["O", 0.5398, 0.8652, 0.7394], ["La", 0.6801, 0.7118, 0.864], ["Y", 0.5167, 0.7119, 0.6202], ["La", 0.8685, 0.0102, 0.6268], ["La", 0.8793, 1.0, 0.935], ["Y", 0.7483, 0.094, 0.875], ["La", 0.0375, 0.6913, 0.9344], ["La", 0.6119, 0.1138, 0.7499], ["La", 0.6217, 0.518, 0.9317], ["O", 0.6361, 0.4845, 0.8517], ["O", 0.6981, 0.8367, 0.5929], ["O", 0.8134, 0.9069, 0.7072], ["O", 0.1981, 0.9798, 0.7112], ["La", 0.3022, 0.0934, 0.9383], ["O", 0.5091, 0.0188, 0.9641], ["N", 0.3526, 0.1717, 0.5989], ["O", 0.4522, 0.4642, 0.9668], ["O", 0.9612, 0.8469, 0.8316], ["O", 0.5753, 0.6825, 0.9064], ["O", 0.4298, 0.7085, 0.842], ["O", 0.3205, 0.6517, 0.5951], ["La", 0.2072, 0.9824, 0.6256], ["O", 0.6793, 0.621, 0.6393], ["N", 0.1937, 0.8582, 0.9635], ["O", 0.1548, 0.2111, 0.9234], ["La", 0.7556, 0.8674, 0.7528], ["O", 0.1583, 0.3198, 0.5949], ["La", 0.1194, 0.7785, 0.8114], ["La", 0.1455, 0.4169, 0.9481], ["La", 0.5256, 0.8719, 0.6892], ["O", 0.325, 0.6419, 0.9686], ["O", 0.5169, 0.5667, 0.7043], ["La", 0.129, 0.7597, 0.685], ["O", 0.8618, 0.6615, 0.8941], ["O", 0.8223, 0.1612, 0.5966], ["O", 0.0411, 0.0158, 0.9673], ["O", 0.0059, 0.0345, 0.7696], ["O", 0.9871, 0.8933, 0.6569], ["O", 0.0816, 0.6664, 0.7675], ["N", 0.2609, 0.672, 0.7068], ["La", 0.609, 0.1222, 0.6255], ["La", 0.7228, 0.2379, 0.9355], ["N", 0.8729, 0.1743, 0.9624], ["La", 0.8346, 0.3411, 0.6859], ["La", 0.4594, 0.3693, 0.6304], ["O", 0.359, 0.9534, 0.664]]}, "definitions": "The barrier for holes is the channel's valence edge less the insulator's, and that for electrons is the insulator's conduction edge less the channel's. By our own rule, the glass's valence edge passes over one filled level for every 20 anions, which in oxides usually puts it 0.2 to 0.7 eV under the highest, and with nitrogen can put it further. Its conduction edge passes over up to as many empty levels that are spread over fewer than ten atoms.", "run_times": ["r²SCAN and HSE06 on the channel's crystal (8 atoms): 8 s on 16 vCPUs (Intel Xeon).", "melt, quench and vibrations of the glass with PET-MAD, 6 runs (92 atoms): 2,166 to 2,359 s each on 4 vCPUs (AMD EPYC).", "r²SCAN relaxation of the glass in the DFT code, 6 runs (92 atoms): 174 to 456 s each on 16 vCPUs (AMD EPYC).", "levels of the glass in the DFT code, once with HSE06 and twice with dielectric-dependent PBE0, 6 runs (92 atoms): 299 to 499 s each on 16 vCPUs (AMD EPYC, Intel Xeon).", "melt and quench of the insulator on the channel with PET-MAD, 10 runs (271 atoms): 643 to 1,939 s each on 16 vCPUs (AMD EPYC, Intel Xeon).", "r²SCAN relaxation of the stack in the DFT code, 10 runs (367 atoms): 339 to 830 s each on 16 vCPUs (AMD EPYC, Intel Xeon)."]}